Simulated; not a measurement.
{"formula": "Ag5F7", "space_group": "P-1", "property": "band gap and magnetic moments under pressure", "method": {"name": "r²SCAN, from cells of slightly less and more volume with the shape and atoms relaxed, at 0 K", "program": "dft", "known_error": "In our tests of r²SCAN on nine mostly stiff crystals without moments, the gap's dE/d ln V was on average 1.0 eV from the measured one and its dE/dP 7 meV per GPa, though a soft crystal's error per GPa can be many times that, and those tests say nothing of a magnet's slopes."}, "notes": ["The remaining notes are on the crystal's structure and ground state.", "r²SCAN can choose the wrong magnetic order, or give one to a crystal that really has none."], "caution": "Some of these results are doubtful; see the notes after them.", "structure": {"cell": {"a": 3.348, "b": 5.68, "c": 9.579, "alpha": 104.77, "beta": 92.27, "gamma": 100.23}, "sites": [["Ag", "1a", 0, 0, 0], ["Ag", "2i", 0.14, 0.2248, 0.417], ["Ag", "2i", 0.3426, 0.5983, 0.1935], ["F", "1f", 0.5, 0, 0.5], ["F", "2i", -0.0376, 0.9387, 0.2097], ["F", "2i", 0.209, 0.4997, 0.6362], ["F", "2i", 0.2943, 0.6917, 0.9497]], "relaxed_in": "r²SCAN", "starting_structure": "a calculated one from the Alexandria database"}, "values": {"gap_slope_with_pressure_meV_per_GPa": -2.8, "gap_slope_with_log_volume_eV": 0.17, "least_direct_gap_slope_with_log_volume_eV": -0.15, "log_moment_slope_with_log_volume": -0.07, "hydrostatic_bulk_modulus_GPa": 61.5}, "ground_state": {"method": "r²SCAN", "program": "dft", "energy_above_hull_meV_per_atom": 2, "band_gap_eV": 0.28, "magnetic_order": "antiferromagnetic"}, "notes_on_the_results": {"notes": ["With 1% less and more volume (steps of 0.01 in ln V), and the shape and atoms relaxed, in the same magnetic order, the pressure changes by +0.64 and −0.59 GPa, which is a bulk modulus of 61.5 GPa. Each 1% of volume changes a by 0.38%, b by 0.25% and c by 0.34%, and the angles too.", "The r²SCAN gap changes by −2 meV when squeezed and by +2 meV when stretched, so dE/d ln V is 0.17 eV and dE/dP is −2.8 meV per GPa.", "The least direct gap changes by +2 meV when squeezed and by −1 meV when stretched, so its dE/d ln V is −0.15 eV and its dE/dP is 2.5 meV per GPa.", "The integral of the spin density's size, which is 0.14 μB per atom, changes by +0.07% when squeezed and by −0.07% when stretched, so d ln m/d ln V is −0.07.", "A slope of under 1 eV in the volume is within the method's error, so even its sign is unsure.", "The remaining notes are on the crystal's structure and ground state.", "Without a U, the gap in r²SCAN of a compound with moments on an open d shell can be several times too narrow."]}, "run_times": {"this_property": ["r²SCAN relaxation in a fixed cell, 11 runs (24 atoms, 140 k-points, spin-polarised): from 36 s (1 step) to 88 s (5 steps) on 16 vCPUs (AMD EPYC), summing to 11 min.", "r²SCAN single point with band energies, 3 runs (24 atoms, 140 k-points, bands at 227 k-points, spin-polarised): 63 to 72 s each on 16 vCPUs (AMD EPYC), summing to 3.4 min.", "Together these used 3.9 vCPU-hours."]}}